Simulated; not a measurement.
{"formula": "CrMnFe2", "space_group": "Immm", "property": "magnetocrystalline anisotropy and orbital moments", "method": {"name": "r²SCAN with spin–orbit coupling, in the projected form, by second variation, summed by tetrahedra", "program": "dft", "known_error": "On 20 ferromagnetic metals in our tests, given their measured structures and orders, it had the measured easy direction for 16 and the anisotropy constant within a factor of two for 10, but another order can reverse its sign. r²SCAN has no unique form for spins that can tilt. On 60 random magnets with small cells, in the DFT code but with smearing, older PAW data and coarser k-meshes, the spin–orbit part in its multicollinear form, which we trust less, differed from the projected form's by a median of 21%, and had the other sign for 6. In the projected form, second variation came within 10% of self-consistent runs for 56 of the 58 of those that had both."}, "notes": ["In the calculated order, spins are opposed in all of the Cr–Mn pairs at 2.48 Å and in none of the Fe–Fe pairs at 2.48 Å. The real crystal's pattern can be another.", "The anisotropy field is 2K/M, the magnetic hardness is √(K/μ₀M²), and the bound on the energy product is for a coercivity as large as that field.", "The anisotropy is for 0 K, and includes the dipolar energy. We haven't tested the orbital moments against measurements.", "The remaining notes are on the crystal's structure and ground state.", "r²SCAN puts the magnetic metals Cr, Fe and Co too low in energy beside many of their compounds, so one that has been made can seem unstable, most of all where that element is among its competing phases.", "r²SCAN can give a metal moments that are too large, or that the real one lacks, and can choose the wrong order."], "structure": {"cell": {"a": 2.968, "b": 3.965, "c": 8.439}, "sites": [["Cr", "2a", 0, 0, 0], ["Mn", "2c", 0.5, 0.5, 0], ["Fe", "4j", 0.5, 0, 0.2469]], "relaxed_in": "r²SCAN", "starting_structure": "a calculated one from the Alexandria database"}, "values": {"anisotropy_constant_MJ_per_m3": 0.76, "anisotropy_energy_meV_per_magnetic_atom": 0.059, "easy_axis": "c", "hard_axis": "b", "direction_is_clear_of_the_k_point_error": true, "anisotropy_field_T": 1.4, "magnetic_hardness_parameter": 0.71, "bound_on_the_energy_product_kJ_per_m3": 375, "spin_magnetisation_T": 1.37, "orbital_moments_μB": {"spins along c": {"Cr": -0.013, "Mn": 0.006, "Fe": 0.052}, "spins along a": {"Cr": -0.014, "Mn": 0.011, "Fe": 0.046}}}, "ground_state": {"method": "r²SCAN", "program": "dft", "energy_above_hull_meV_per_atom": 52, "magnetic_order": "ferrimagnetic"}, "notes_on_the_results": {"notes": ["Spin–orbit coupling is added to the collinear state by second variation. In r²SCAN the spin moments within atomic spheres are Cr −2.50, Mn 3.21, Fe 2.77 μB. The magnetic atoms are taken to be those of Cr, Mn and Fe.", "The easiest direction is c. Spins along a cost 0.059 meV per magnetic atom more, and along b, the hardest, 0.146. The barrier between the first two is K = 0.76 MJ/m³, to within about 0.02 from the k-points and how they are summed.", "In meV per magnetic atom, the energy along a less that along c is made of +0.077 from spin–orbit coupling in second variation with smearing, +0.002 from removing the smearing and −0.021 from the dipolar fields between the atoms (without a sample's shape). Half the change in each element's spin–orbit energy is Cr −0.007, Mn −0.018, Fe +0.101. That splits what two elements cause together equally between them, and would add up to the first part if second order were exact.", "Orbital moments are means over a site's atoms, projected on orthogonalised (Löwdin) atomic orbitals, in second variation, and positive where parallel to the atom's spin.", "The dipolar part is summed over the spin density of the run without spin–orbit coupling. It leaves out each atom's field on itself, taking an atom to be all the points that lie nearest to it. With touching spheres as the atoms, it would be −0.019 meV per magnetic atom, in place of −0.021.", "In its projected form, r²SCAN sees the spin density only along the direction that is being tested, so a tilt of the spins away from that direction has no exchange field.", "The finest k-mesh has 8,192 points. The directions' energies are summed on it by tetrahedra, which have no smearing but converge more slowly with the k-mesh. The density, the spin and orbital moments and the elements' shares have a Gaussian smearing of 0.1 eV. The PAW data and the cutoff, of 561 eV, are the defaults of the DFT code."]}, "run_times": {"this_property": ["r²SCAN single point (4 atoms, 1,024 k-points, spin-polarised): 13 s on 4 vCPUs (Intel Xeon).", "NumPy and SciPy, dipolar sum over the spin density: 1 s on 4 vCPUs (Intel Xeon).", "r²SCAN single point with force-theorem magnetic anisotropy, continued from the converged state (4 atoms, 1,024 k-points, 8,192-point k-mesh for the non-self-consistent bands, spin-polarised): 1.9 min on 4 vCPUs (Intel Xeon).", "Together these used 8.7 vCPU-minutes."]}}